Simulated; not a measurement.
{"formula": "BiNi2BP2O10", "space_group": "P2_1/m", "property": "vacancy", "of": {"defect": "O vacancy", "site": ["O", "4f", 0.4302, 0.0518, 0.1813], "charge": 0}, "method": {"name": "r²SCAN+U (U = 2.4 eV on Ni) supercell, relaxed in a fixed cell", "program": "dft"}, "notes": ["It is in an antiferromagnetic supercell of 128 atoms that repeats every 10.2 Å.", "With a U, the energy of elemental O has a shift that is fitted to measured formation enthalpies.", "In the compound the chemical potential of O is at most its element's, and wherever it is lower, the vacancy costs less by as much.", "Only the neutral defect was calculated, though in a crystal with a gap a charged one may cost less.", "An element's sites are numbered in the order in which the structure lists them.", "The values leave out spin–orbit coupling.", "The remaining notes are on the crystal's structure and ground state.", "In our tests on oxides of divalent Mn or Ni, the gap in r²SCAN with a U was mostly too narrow, by up to 1.8 eV.", "r²SCAN+U can choose the wrong magnetic order, or give one to a crystal that really has none."], "caution": "Some of these results are doubtful; see the notes after them.", "structure": {"cell": {"a": 5.053, "b": 11.26, "c": 6.334, "beta": 107.09}, "sites": [["Bi", "2e", 0.2487, 0.25, 0.0565], ["Ni", "4f", 0.151, 0.6059, 0.6648], ["B", "2e", 0.4377, 0.25, 0.512], ["P", "4f", 0.2937, 0.5645, 0.2144], ["O", "2e", 0.1513, 0.25, 0.3639], ["O", "2e", 0.6258, 0.25, 0.3743], ["O", "4f", 0.0834, 0.5492, 0.3452], ["O", "4f", 0.1463, 0.6253, 0.9921], ["O", "4f", 0.4302, 0.0518, 0.1813], ["O", "4f", 0.4658, 0.1446, 0.6543]], "relaxed_in": "r²SCAN+U (U = 2.4 eV on Ni)", "starting_structure": "a measured one from the Crystallography Open Database"}, "values": {"formation_energy_with_its_atom_put_in_its_element_eV": 4.76, "element_as": "O₂'s fitted energy", "change_of_net_moment_muB": 0.0}, "ground_state": {"method": "r²SCAN+U", "program": "dft", "energy_above_hull_meV_per_atom": 0, "magnetic_order": "antiferromagnetic"}, "notes_on_the_results": {"notes": ["Of the sites that DFT relaxed, the cheapest is O5.", "Relaxing moves the nearest atom, P, by 0.18 Å inwards.", "The crystal's gap in r²SCAN+U is 4.09 eV, and the vacancy leaves 2.0 electrons in it, about 1.0 eV above the valence band, and 1.0 empty states in it, about 3.7 eV above the valence band.", "Taken as a simple anion's, the vacancy frees two electrons. A U can hold them on single atoms, so relaxations were started with them on chosen atoms, and with none chosen. In the lowest, no single atom with a U takes up much of them. Every start ended in that state. Other placements may be lower.", "A learned potential (PET-OMat) gave DFT its first guesses, and looked for other minima only at other sites. Also relaxed: O6, 0.08 eV higher (its largest move is O's 0.45 Å, its tightest new contact is B–P at 2.16 Å and its highest filled level lies about 0.6 eV above the valence band); O4, 0.28 eV higher (its largest move is P's 0.21 Å and its highest filled level lies about 1.0 eV above the valence band); O1, 0.44 eV higher (its largest move is Bi's 0.39 Å and its highest filled level lies about 2.1 eV above the valence band); O2, 0.81 eV higher. A further site was relaxed only with that potential, which can't rule out O3."]}, "run_times": {"this_property": ["The learned potential PET-OMat, relaxations of a supercell with a vacancy (127 atoms, 6 defect positions): 2.2 min on 16 vCPUs (AMD EPYC).", "r²SCAN+U relaxation in a fixed cell, 16 runs (6 k-points, spin-polarised): from 14 min (128 atoms, 5 steps) to 2.0 h (127 atoms, 16 steps) on 16 vCPUs (AMD EPYC), summing to 19 h.", "r²SCAN+U single point, 4 runs (spin-polarised): from 23 s (32 atoms, 24 k-points) to 8.4 min (127 atoms, 12 k-points) on 16 vCPUs (AMD EPYC), summing to 16 min.", "Together these used 309 vCPU-hours.", "Its runs, timed or not, include those on the perfect crystal, but not any shared ones behind its element's energy."]}}